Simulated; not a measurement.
{"formula": "AgCuIn2Te4", "space_group": "I-4", "property": "infrared spectrum", "method": {"name": "r²SCAN+rVV10, from the harmonic vibrations at Γ and the Born charges, with the response to a field in r²SCAN", "program": "dft", "known_error": "In our tests of r²SCAN on 200 measured infrared and Raman lines of 41 crystals, half of the frequencies were within 1.6% and nine in ten within 7%, soft ones worst, but no intensity was compared with a measurement."}, "notes": ["By symmetry, the optical modes are 3A, seen in Raman spectra alone; and 6B + 6E, seen in both Raman and infrared spectra.", "The lines are at their harmonic, transverse frequencies. Stability away from Γ wasn't calculated. Only some are described one by one, mostly the strongest. Intensities are areas, averaged over directions and for a mole of the formula as it's written. A relative one has the largest as 100. Brackets give the direction of the field that is absorbed. Only the main shares of the kinetic energy are given. A line with no motion named may still stretch bonds.", "The remaining notes are on the crystal's structure and ground state.", "The ground state's two gaps alone don't show whether spin–orbit coupling has inverted the bands.", "r²SCAN+rVV10 puts Cu's and Ag's filled d levels too high, so such a compound's gap is typically 0.6 to 1.1 eV too narrow, and can close.", "With spin–orbit coupling a gap in r²SCAN+rVV10 is usually too narrow, unless the bands are inverted, so it needn't be nearer the real one than the gap without."], "caution": "Some of these results are doubtful; see the notes after them.", "values": {"infrared_active_lines": 12, "strongest_line_cm-1": null}, "structure": {"cell": {"a": 6.317, "c": 12.662}, "sites": [["Ag", "2a", 0, 0, 0], ["Cu", "2c", 0, 0.5, 0.25], ["In", "2b", 0, 0, 0.5], ["In", "2d", 0, 0.5, 0.75], ["Te", "8g", 0.2303, 0.2637, 0.1309]], "relaxed_in": "r²SCAN+rVV10", "starting_structure": "a calculated one from the Materials Project"}, "ground_state": {"method": "r²SCAN+rVV10", "program": "dft", "energy_above_hull_meV_per_atom": 3, "magnetic_order": "none"}, "notes_on_the_results": {"notes": ["The response to a field didn't converge with the k-points. The DFT code puts the error of ε∞ at 3.5. So the spectrum's numbers are only as calculated, and none but the number of lines counts as a value.", "Of the other modes, the infrared spectrum allows those at 50, 56 and 61 cm⁻¹, and forbids those at 124, 128 and 138 cm⁻¹.", "The Born charges, as means over directions and each element's atoms, are 1.12 for Ag, 0.92 for Cu, 2.78 for In and −1.90 for Te.", "The highest longitudinal wave lies at 181 cm⁻¹.", "Spin–orbit coupling may invert the bands, and these values, which leave it out, could then be far off."]}, "run_times": {"this_property": ["r²SCAN+rVV10 finite-difference Γ-point phonons with their ground state (8 atoms, 144 k-points): 5.1 min on 16 vCPUs (AMD EPYC).", "r²SCAN DFPT permittivity and Born charges with their ground state (8 atoms, 144 k-points, 8×8×8 k-mesh for the field's response in a reduced basis): 3.0 min on 16 vCPUs (AMD EPYC).", "r²SCAN DFPT permittivity and Born charges with their ground state (8 atoms, 600 k-points, 2,112-point k-mesh for the field's response in a reduced basis): 8.8 min on 32 vCPUs (AMD EPYC).", "Together these used 6.9 vCPU-hours."]}}